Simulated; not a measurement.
{"property": "XPS core-level shifts at a defect", "host": "α-quartz SiO₂", "formula": "SiO2", "space_group": "P3_221", "defect": "Y on a site of Si", "symbol": "Y_Si(-1)", "charge": -1, "series": ["Core-level shifts of the host's atoms around a guest on a site of Si in α-quartz SiO₂"], "method": "Every value is calculated by DFT, and not measured, in the plane-wave PAW program VASP 6.6.1. The cell has 144 sites, on a lattice from r²SCAN in our DFT code, with one mean-value k-point, a cutoff of 410 eV and the PAW files O, Si_GW and Y_sv. The start is the lowest state of this charge in an earlier search of many sites, shapes and spins, in r²SCAN and HSE06. Its relaxation is in the meta-GGA r²SCAN, as a closed shell. That state's bonds, charges and core levels are used to choose at most three atoms, within 5.5 Å of the defect. On that structure, r²SCAN, the screened hybrid HSE06 and the GGA PBEsol give each one's binding energy as the difference of two total energies (ΔSCF), without and with a whole core hole. Its electron leaves the cell, the valence electrons relax, and the atoms and the other core electrons are held. The hole has no spin, and there is no spin–orbit coupling. Such an energy holds a constant of the PAW file, so only its shift is given, from a reference in the same supercell. Our own code aligns each cell with the perfect one by its far atoms' core levels, and takes out the potential of a charged defect's images, as Kumagai and Oba's point charges (Phys. Rev. B 89, 195205) in the crystal's calculated static permittivity. Bader charges are from critic2, with the smooth valence density summed in the whole density's basins, so they can differ from all-electron ones. The warm-ups start from neutral atoms' density, which in a charged cell draws a harmless warning from VASP's mixer (BRMIX).", "definitions": "A positive shift is to a higher binding energy. It's that between two peaks of one sample, with one Fermi level, in the limit of few defects. A defect that moves the Fermi level also moves all the peaks together, which isn't counted. A charged defect's own potential is counted, with no screening by free carriers or by a nearby defect of the other sign. The initial-state part is from the Kohn–Sham core level in the ground state, and the screening part is the rest, which is negative where the electrons screen the hole better than at the reference. The final state is the one that an SCF with a closed shell reached, and there are no satellites, widths or intensities. Few atoms lie beside a dilute defect, so a shift doesn't show that its peak could be seen. A small v is a vacancy.", "lab_check": "This method missed its lab check, whose mark was a mean miss of 25%. On 36 shifts of a host's atom with one or two known bonds changed, r²SCAN's mean miss was 0.63 eV, or 56% of the measured shifts' mean size (59% in HSE06 and 52% in PBEsol). Of the 34 that were measured at 0.3 eV or more, it gave 33 the right sign and 1 almost no shift, but it gave the smaller shift of Si–H in silicon the wrong sign. All are lines of O, C, Si, Ge or As, so no metal's line was checked, and none was measured at a lone defect in a bulk crystal. They are of the same bond at a surface, at an interface or in a film, where its strain, screening and charge differ. Our shift was too large in 13 of the 14 where our defect was charged (mostly O–H), and too small in 15 of the 22 where it was neutral. On 6 shifts between two forms of a guest, mostly in heavily doped or implanted samples, r²SCAN's mean miss was 2.55 eV (89%), with every sign right. Most of that miss is from two shifts in SiO₂ between forms of opposite charge, which it made about 2.5 times too large.", "known_error": "In our tests in r²SCAN, a cell about twice as large moved 35 shifts at 16 charged defects by a mean 0.02 eV (1.5% of their mean size) and at most 0.08, and 12 shifts at 6 neutral ones by a mean 0.04 eV (6%) and at most 0.15, at a deep defect in silicon. A cutoff of 600 eV with harder PAW files for the light elements moved 20 shifts by a mean 0.01 eV (0.7%). Like atoms' core levels in the perfect cells differ by up to 0.04 eV, and mostly by under 0.01, so a shift of under 0.1 eV means little. Searching 47 defects again, with three times the random moves, found a state that was over 0.1 eV lower at 5 of their 154 stable charges (3%), all in oxides.", "notes": ["Y's own line isn't given, as this defect is the reference for Y's other forms in this crystal.", "In our tests on a few gas molecules, the frozen core of this PAW file for Si made Si 2p shifts about 10% larger than all-electron ΔSCF's in PySCF with bonds to F or Cl, and about 20% with bonds to O."], "lines": [{"line": "O 1s", "atom": "O4", "which": "the O whose bonds the defect changes most, or one of several such, which is on or near a site of its own, 2.1 Å from the nearest part of the defect", "neighbours_in_r²SCAN": "1 Si at 1.57 Å and 1 Y at 2.09 Å", "Bader_charge_in_r²SCAN_e": -1.53, "against": "the line of O in the perfect crystal", "shift_eV": {"r²SCAN": -2.93, "HSE06": -2.92, "PBEsol": -2.82}, "agreement_between_methods": "The three methods agree on the sign. They span 0.11 eV, or 4% of their mean size.", "parts_in_r²SCAN_eV": {"initial_state": -2.44, "screening": -0.49}, "alignment_and_images_included_in_r²SCAN_eV": -0.7, "reference_sites_in_r²SCAN": [{"neighbours": "2 Si at 1.61 to 1.62 Å", "Bader_charge_e": -1.62}]}, {"line": "Si 2p", "atom": "Si9", "which": "of the Si at and around the defect, the one with the largest initial-state shift, which is on or near a site of its own, 3.3 Å from the nearest part of the defect", "neighbours_in_r²SCAN": "4 O at 1.57 to 1.64 Å", "Bader_charge_in_r²SCAN_e": 3.21, "against": "the line of Si in the perfect crystal", "shift_eV": {"r²SCAN": -1.59, "HSE06": -1.6, "PBEsol": -1.55}, "agreement_between_methods": "The three methods agree on the sign. They span 0.05 eV, or 3% of their mean size.", "parts_in_r²SCAN_eV": {"initial_state": -1.51, "screening": -0.08}, "alignment_and_images_included_in_r²SCAN_eV": -0.68, "reference_sites_in_r²SCAN": [{"neighbours": "4 O at 1.61 to 1.62 Å", "Bader_charge_e": 3.23}]}], "structure_in_r²SCAN": {"shape": "One Y lies on a 4-fold site of Si, with 4 O at 2.07 to 2.09 Å.", "largest_force_eV_per_Å": 0.02, "triplet_above_the_closed_shell_at_this_structure_and_k_point_eV": 6.49, "nearest_and_most_shifted_atoms": {"columns": "atom, x, y and z (Å from the defect's middle), Bader charge (e), and initial-state shift (eV; O 1s and Si 2p) from its own site in the perfect crystal, or for one of the defect's own atoms from its reference", "rows": ["Y1 0.000 0.000 0.000 +2.23 –", "O2 -1.195 1.517 0.755 -1.53 -2.41", "O3 -1.281 -1.480 -0.704 -1.53 -2.42", "O4 1.279 0.591 -1.546 -1.53 -2.44", "O5 1.263 -0.610 1.553 -1.53 -2.43", "Si6 -0.925 -2.480 -1.867 +3.21 -1.43", "Si7 -0.884 2.533 1.916 +3.21 -1.46", "Si8 1.758 2.038 -1.925 +3.21 -1.51", "Si9 1.760 -2.052 1.923 +3.21 -1.51", "O10 -1.665 1.826 -2.325 -1.62 -0.56", "O11 0.650 -2.445 -2.302 -1.62 -0.77", "O12 -1.682 -1.896 2.408 -1.62 -0.56", "O13 0.677 2.576 2.390 -1.62 -0.80", "O14 1.732 3.065 -0.649 -1.62 -0.88", "O15 1.731 -3.092 0.656 -1.62 -0.88", "O16 -3.647 0.623 -1.134 -1.61 -0.71"]}, "primitive_cell_Å": ["4.9192 0.0000 0.0000", "-2.4596 4.2602 0.0000", "0.0000 0.0000 5.4160"], "supercell_matrix": [[-2, 1, 0], [-2, -3, 0], [2, 1, 2]], "nearest_image_Å": 13}, "run_times": ["r²SCAN relaxation in VASP, with core levels and a triplet's single point (144 atoms): 938 s on 16 vCPUs (AMD EPYC).", "r²SCAN relaxation of the perfect cell in VASP, with core levels and Bader charges (144 atoms): 271 s on 16 vCPUs (Intel Xeon).", "r²SCAN single point in VASP, and its Bader charges in critic2, 2 runs (144 atoms): 191 to 224 s each on 16 vCPUs (AMD EPYC).", "r²SCAN single points without a core hole and with each, in VASP, from a semilocal warm-up, 3 runs (144 atoms): 248 to 569 s each on 16 vCPUs (AMD EPYC, Intel Xeon).", "HSE06 single point without a core hole, in VASP, from a semilocal warm-up, 2 runs (144 atoms): 608 to 656 s each on 16 vCPUs (AMD EPYC).", "HSE06 single point with a core hole, in VASP, from a semilocal warm-up, 4 runs (144 atoms): 601 to 1,044 s each on 16 vCPUs (AMD EPYC).", "PBEsol single points without a core hole and with each, in VASP, from a semilocal warm-up, 3 runs (144 atoms): 152 to 307 s each on 16 vCPUs (AMD EPYC).", "PBEsol single point without a core hole, in VASP, from a semilocal warm-up (144 atoms): 74 s on 16 vCPUs (Intel Xeon)."]}